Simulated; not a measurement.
{"material": "β-Al₀.₇₅In₀.₂₅GaO₃/β-Al₁.₂₅In₀.₅Ga₀.₂₅O₃ on β-Ga₂O₃(−201)", "family": "junctions of β-Ga₂O₃'s alloys", "design": {"substrate": "beta-Ga2O3", "face": "-201", "first": "beta-Al0.75In0.25GaO3", "second": "beta-Al1.25In0.5Ga0.25O3"}, "junction": "β-Al₀.₇₅In₀.₂₅GaO₃/β-Al₁.₂₅In₀.₅Ga₀.₂₅O₃ on β-Ga₂O₃(−201)", "structure": "β-gallia", "substrate": "β-Ga₂O₃", "face": "(−201)", "method": {"program": "dft", "version": "0.2.0 for most permittivities and relaxations of superlattices", "settings": "PAW at 520 eV. Each layer is relaxed in r²SCAN as a strained bulk crystal. Its band edges are those of a dielectric-dependent hybrid, which is PBE0 with its share of exact exchange set once to the inverse of the layer's electronic permittivity in r²SCAN. r²SCAN adds the shifts from a finer k-mesh and from spin–orbit coupling. The potentials at the atoms of an r²SCAN superlattice line up the two layers, whose middles are held while the interfaces relax, and the barriers are the mean of its two interfaces'."}, "check_against_measurements": {"summary": "The barrier for electrons was compared with 10 measured junctions of β-(Al,Ga)₂O₃ on β-Ga₂O₃ (Bhuiyan et al., 2020, 2021 and 2023; Wakabayashi et al., 2018), each a valence offset from photoemission plus measured gaps, with up to 52% Al, which was rounded to eighths. Its mean error was 0.07 eV in a value and 0.12 eV in a change between two junctions, but nine of the ten come from one laboratory and are uncertain by 0.15 to 0.2 eV, and four are on (100), which isn't offered here since its calculated value depends by up to 0.2 eV on where the alloy's cell is cut. The barrier for holes, on which the type of alignment rests, failed its check, and the face's effect, alloys with In or more Al, other substrates and the gaps are unchecked.", "properties": {"barrier for electrons": {"bar": "met", "least_change_taken_as_resolved": "0.2 eV"}}, "failed": {"barrier for holes": "an error in a change of 0.133 eV, against a bar of 0.06 and 0.125 for predicting no change"}}, "warnings": "An alloy is one small ordered cell, the interfaces are undoped, and the atoms don't vibrate. Whether a layer could be grown, or would relax its strain, separate or take another structure, is untested.", "definitions": "The barrier for electrons is the second layer's conduction edge less the first's, and that for holes is the first's valence edge less the second's. Of the four methods, the last is the result, and the only one that the check against measurements speaks of. The substrate only sets the lattice in the plane. Strain is positive under tension, against a lattice that in an alloy is interpolated linearly between calculated ones.", "barriers_from_the_first_layer_into_the_second_eV": {"r²SCAN": {"electrons": 0.133, "holes": -0.191}, "HSE06": {"electrons": 0.084, "holes": -0.176}, "dielectric-dependent hybrid": {"electrons": 0.127, "holes": -0.068}, "that hybrid with spin–orbit coupling": {"electrons": 0.127, "holes": -0.068}}, "calculated_alignment": "between straddling and staggered, as one barrier is under 0.1 eV", "layers": [{"material": "β-Al₀.₇₅In₀.₂₅GaO₃", "is_an_ordered_model_of_an_alloy": true, "strains_along_the_cell_vectors_in_the_plane_percent": [-0.35, 0.07], "principal_strains_in_the_plane_percent": [-0.35, 0.07], "strain_along_the_growth_percent": 0.08, "mean_bonds_A": {"In–O": 2.132, "Al–O": 1.95, "Ga–O in tetrahedra": 1.846}, "electronic_permittivity_r2scan": 3.5, "share_of_exact_exchange": 0.286, "orbitals_of_the_edges_r2scan": {"valence": {"O 2p": 0.982, "Ga 3d": 0.009}, "conduction": {"O 2s": 0.293, "O 2p": 0.071, "In 5s": 0.152, "Al 3s": 0.124, "Ga 4s": 0.344, "Ga 4p": 0.009}}, "gap_eV": {"r²SCAN": 3.323, "HSE06": 4.428, "dielectric-dependent hybrid": 5.526, "that hybrid with spin–orbit coupling": 5.527}, "structure_before_relaxing_A": {"symbols": ["O", "O", "O", "O", "O", "O", "O", "O", "O", "O", "O", "O", "In", "Al", "Al", "Al", "Ga", "Ga", "Ga", "Ga"], "cell": [[14.736743, 0.0, 0.0], [0.0, 3.039, 0.0], [3.422588, 0.0, 4.676211]], "positions": [[3.292158, 0.0, 1.014738], [10.66053, 1.5195, 1.014738], [13.05815, 0.0, 1.028766], [5.689778, 1.5195, 1.028766], [8.216411, 0.0, 1.239196], [15.584782, 1.5195, 1.239196], [9.942921, 0.0, 3.437015], [2.574549, 1.5195, 3.437015], [5.101181, 0.0, 3.647445], [12.469553, 1.5195, 3.647445], [14.867173, 0.0, 3.661473], [7.498801, 1.5195, 3.661473], [5.031028, 0.0, 0.028057], [12.3994, 1.5195, 0.028057], [13.128303, 0.0, 4.648154], [5.759931, 1.5195, 4.648154], [14.728133, 0.0, 1.800341], [7.359761, 1.5195, 1.800341], [3.431198, 0.0, 2.87587], [10.79957, 1.5195, 2.87587]]}, "structure_after_relaxing_A": {"symbols": ["O", "O", "O", "O", "O", "O", "O", "O", "O", "O", "O", "O", "In", "Al", "Al", "Al", "Ga", "Ga", "Ga", "Ga"], "cell": [[14.736743, 0.0, 0.0], [0.0, 3.039, 0.0], [3.466158, 0.0, 4.676155]], "positions": [[3.111278, 0.0, 1.039505], [10.739568, 1.5195, 0.947756], [13.016521, 0.0, 0.985783], [5.78249, 1.5195, 1.181574], [8.375839, 0.0, 1.210131], [15.530991, 1.5195, 1.225555], [10.169881, 0.0, 3.357777], [2.509757, 1.5195, 3.48436], [4.998786, 0.0, 3.752545], [12.622782, 1.5195, 3.706159], [14.904583, 0.0, 3.676283], [7.354487, 1.5195, 3.623778], [5.032727, 0.0, -0.010642], [12.382154, 1.5195, -0.012887], [13.26635, 0.0, 4.659876], [5.660214, 1.5195, 4.67245], [14.67696, 0.0, 1.803752], [7.489216, 1.5195, 1.767479], [3.36806, 0.0, 2.897434], [11.036377, 1.5195, 2.792878]]}}, {"material": "β-Al₁.₂₅In₀.₅Ga₀.₂₅O₃", "is_an_ordered_model_of_an_alloy": true, "strains_along_the_cell_vectors_in_the_plane_percent": [-1.17, -0.43], "principal_strains_in_the_plane_percent": [-1.17, -0.43], "strain_along_the_growth_percent": 1.04, "mean_bonds_A": {"In–O": 2.131, "Al–O": 1.967, "Al–O in tetrahedra": 1.781, "Ga–O in tetrahedra": 1.821}, "electronic_permittivity_r2scan": 3.32, "share_of_exact_exchange": 0.301, "orbitals_of_the_edges_r2scan": {"valence": {"O 2p": 0.97, "Al 3p": 0.019}, "conduction": {"O 2s": 0.272, "O 2p": 0.119, "In 5s": 0.265, "In 5p": 0.023, "Al 3s": 0.17, "Al 3p": 0.009, "Ga 4s": 0.141}}, "gap_eV": {"r²SCAN": 3.265, "HSE06": 4.337, "dielectric-dependent hybrid": 5.584, "that hybrid with spin–orbit coupling": 5.586}, "structure_before_relaxing_A": {"symbols": ["O", "O", "O", "O", "O", "O", "O", "O", "O", "O", "O", "O", "In", "Al", "In", "Al", "Al", "Al", "Al", "Ga"], "cell": [[14.736743, 0.0, 0.0], [0.0, 3.039, 0.0], [3.444544, 0.0, 4.696088]], "positions": [[3.296923, 0.0, 1.019051], [10.665294, 1.5195, 1.019051], [13.062981, 0.0, 1.033139], [5.694609, 1.5195, 1.033139], [8.222229, 0.0, 1.244463], [15.590601, 1.5195, 1.244463], [9.959059, 0.0, 3.451625], [2.590687, 1.5195, 3.451625], [5.118307, 0.0, 3.662949], [12.486679, 1.5195, 3.662949], [14.884365, 0.0, 3.677037], [7.515993, 1.5195, 3.677037], [5.03116, 0.0, 0.028177], [12.399532, 1.5195, 0.028177], [13.150128, 0.0, 4.667912], [5.781756, 1.5195, 4.667912], [14.736586, 0.0, 1.807994], [7.368214, 1.5195, 1.807994], [3.444702, 0.0, 2.888094], [10.813073, 1.5195, 2.888094]]}, "structure_after_relaxing_A": {"symbols": ["O", "O", "O", "O", "O", "O", "O", "O", "O", "O", "O", "O", "In", "Al", "In", "Al", "Al", "Al", "Al", "Ga"], "cell": [[14.736743, 0.0, 0.0], [0.0, 3.039, 0.0], [3.430184, 0.0, 4.722011]], "positions": [[3.095505, 0.0, 1.123852], [10.918513, 1.5195, 0.992633], [13.229359, -0.0, 0.895846], [5.720578, 1.5195, 1.208305], [8.084279, 0.0, 1.398273], [15.520589, 1.5195, 1.27329], [10.021663, -0.0, 3.37841], [2.645405, 1.5195, 3.436139], [4.931233, 0.0, 3.813893], [12.537197, 1.5195, 3.503108], [15.072173, -0.0, 3.593595], [7.247699, 1.5195, 3.686165], [4.952433, 0.0, 0.028841], [12.579354, 1.5195, -0.063637], [13.196199, 0.0, 4.73338], [5.581914, 1.5195, 4.759197], [14.77426, -0.0, 1.795963], [7.295147, 1.5195, 1.911477], [3.383187, 0.0, 2.924111], [10.882584, 1.5195, 2.827267]]}}], "superlattice": {"thicknesses_A": {"β-Al₀.₇₅In₀.₂₅GaO₃": 14.0, "β-Al₁.₂₅In₀.₅Ga₀.₂₅O₃": 14.2}, "atoms_held": [1, 4, 7, 10, 13, 16, 19, 22, 25, 28, 31, 34, 37, 40, 43, 46, 49, 52, 55, 58, 61, 64, 67, 70, 73, 76, 79, 82, 85, 88, 91, 94, 97, 100, 103, 106, 109, 112, 115, 118], "structure_before_relaxing_A": {"symbols": ["O", "O", "O", "O", "O", "O", "O", "O", "O", "O", "O", "O", "O", "O", "O", "O", "O", "O", "O", "O", "O", "O", "O", "O", "O", "O", "O", "O", "O", "O", "O", "O", "O", "O", "O", "O", "In", "In", "In", "Al", "Al", "Al", "Al", "Al", "Al", "Al", "Al", "Al", "Ga", "Ga", "Ga", "Ga", "Ga", "Ga", "Ga", "Ga", "Ga", "Ga", "Ga", "Ga", "O", "O", "O", "O", "O", "O", "O", "O", "O", "O", "O", "O", "O", "O", "O", "O", "O", "O", "O", "O", "O", "O", "O", "O", "O", "O", "O", "O", "O", "O", "O", "O", "O", "O", "O", "O", "In", "In", "In", "Al", "Al", "Al", "In", "In", "In", "Al", "Al", "Al", "Al", "Al", "Al", "Al", "Al", "Al", "Al", "Al", "Al", "Ga", "Ga", "Ga"], "cell": [[14.736743, 0.0, 0.0], [0.0, 3.039, 0.0], [5.952283, 0.0, 28.194498]], "positions": [[3.111277, 0.0, 1.039505], [6.577435, 0.0, 5.71566], [10.043593, 0.0, 10.391815], [10.739567, 1.5195, 0.947756], [14.205725, 1.5195, 5.623911], [2.93514, 1.5195, 10.300066], [13.01652, 0.0, 0.985783], [1.745935, 0.0, 5.661938], [5.212093, 0.0, 10.338093], [5.782489, 1.5195, 1.181574], [9.248647, 1.5195, 5.857729], [12.714805, 1.5195, 10.533884], [8.375838, 0.0, 1.210131], [11.841996, 0.0, 5.886286], [15.308154, 0.0, 10.562441], [0.794247, 1.5195, 1.225555], [4.260405, 1.5195, 5.90171], [7.726563, 1.5195, 10.577865], [10.16988, 0.0, 3.357777], [13.636038, 0.0, 8.033932], [17.102196, 0.0, 12.710087], [2.509756, 1.5195, 3.48436], [5.975914, 1.5195, 8.160515], [9.442072, 1.5195, 12.83667], [4.998785, 0.0, 3.752545], [8.464943, 0.0, 8.4287], [11.931101, 0.0, 13.104855], [12.622781, 1.5195, 3.706159], [16.088939, 1.5195, 8.382314], [4.818354, 1.5195, 13.058469], [14.904582, 0.0, 3.676283], [3.633997, 0.0, 8.352438], [7.100155, 0.0, 13.028593], [7.354486, 1.5195, 3.623778], [10.820644, 1.5195, 8.299933], [14.286802, 1.5195, 12.976088], [10.985009, 0.0, 28.183856], [8.498884, 0.0, 4.665513], [11.965042, 0.0, 9.341668], [18.334436, 1.5195, 28.181611], [1.111568, 1.5195, 4.663268], [4.577726, 1.5195, 9.339423], [13.266349, 0.0, 4.659876], [1.995764, 0.0, 9.336031], [5.461922, 0.0, 14.012186], [5.660213, 1.5195, 4.67245], [9.126371, 1.5195, 9.348605], [12.592529, 1.5195, 14.02476], [14.676959, 0.0, 1.803752], [3.406374, 0.0, 6.479907], [6.872532, 0.0, 11.156062], [7.489215, 1.5195, 1.767479], [10.955373, 1.5195, 6.443634], [14.421531, 1.5195, 11.119789], [3.368059, 0.0, 2.897434], [6.834217, 0.0, 7.573589], [10.300375, 0.0, 12.249744], [11.036376, 1.5195, 2.792878], [14.502534, 1.5195, 7.469033], [3.231949, 1.5195, 12.145188], [13.493979, 0.0, 15.152317], [16.924163, 0.0, 19.874328], [5.617604, 0.0, 24.596339], [6.580244, 1.5195, 15.021098], [10.010428, 1.5195, 19.743109], [13.440612, 1.5195, 24.46512], [8.89109, 0.0, 14.924311], [12.321274, 0.0, 19.646322], [15.751458, 0.0, 24.368333], [16.119052, 1.5195, 15.23677], [4.812493, 1.5195, 19.958781], [8.242677, 1.5195, 24.680792], [3.74601, 0.0, 15.426738], [7.176194, 0.0, 20.148749], [10.606378, 0.0, 24.87076], [11.18232, 1.5195, 15.301755], [14.612504, 1.5195, 20.023766], [18.042688, 1.5195, 24.745777], [5.683394, 0.0, 17.406875], [9.113578, 0.0, 22.128886], [12.543762, 0.0, 26.850897], [13.043879, 1.5195, 17.464604], [16.474063, 1.5195, 22.186615], [19.904247, 1.5195, 26.908626], [15.329707, 0.0, 17.842358], [18.759891, 0.0, 22.564369], [7.453332, 0.0, 27.28638], [8.198928, 1.5195, 17.531573], [11.629112, 1.5195, 22.253584], [15.059296, 1.5195, 26.975595], [10.733904, 0.0, 17.62206], [14.164088, 0.0, 22.344071], [17.594272, 0.0, 27.066082], [17.646173, 1.5195, 17.71463], [6.339614, 1.5195, 22.436641], [9.769798, 1.5195, 27.158652], [15.350907, 0.0, 14.057306], [4.044348, 0.0, 18.779317], [7.474532, 0.0, 23.501328], [8.241085, 1.5195, 13.964828], [11.671269, 1.5195, 18.686839], [15.101453, 1.5195, 23.40885], [8.85793, 0.0, 18.761845], [12.288114, 0.0, 23.483856], [9.766015, 0.0, 0.011369], [15.980388, 1.5195, 18.787662], [19.410572, 1.5195, 23.509673], [2.15173, 1.5195, 0.037186], [10.435991, 0.0, 15.824428], [13.866175, 0.0, 20.546439], [17.296359, 0.0, 25.26845], [17.693621, 1.5195, 15.939942], [6.387062, 1.5195, 20.661953], [9.817246, 1.5195, 25.383964], [13.781661, 0.0, 16.952576], [17.211845, 0.0, 21.674587], [5.905286, 0.0, 26.396598], [6.544315, 1.5195, 16.855732], [9.974499, 1.5195, 21.577743], [13.404683, 1.5195, 26.299754]]}, "structure_after_relaxing_A": {"symbols": ["O", "O", "O", "O", "O", "O", "O", "O", "O", "O", "O", "O", "O", "O", "O", "O", "O", "O", "O", "O", "O", "O", "O", "O", "O", "O", "O", "O", "O", "O", "O", "O", "O", "O", "O", "O", "In", "In", "In", "Al", "Al", "Al", "Al", "Al", "Al", "Al", "Al", "Al", "Ga", "Ga", "Ga", "Ga", "Ga", "Ga", "Ga", "Ga", "Ga", "Ga", "Ga", "Ga", "O", "O", "O", "O", "O", "O", "O", "O", "O", "O", "O", "O", "O", "O", "O", "O", "O", "O", "O", "O", "O", "O", "O", "O", "O", "O", "O", "O", "O", "O", "O", "O", "O", "O", "O", "O", "In", "In", "In", "Al", "Al", "Al", "In", "In", "In", "Al", "Al", "Al", "Al", "Al", "Al", "Al", "Al", "Al", "Al", "Al", "Al", "Ga", "Ga", "Ga"], "cell": [[14.736743, 0.0, 0.0], [0.0, 3.039, 0.0], [5.952283, 0.0, 28.194498]], "positions": [[3.06636, 0.0, 1.024896], [6.577435, 0.0, 5.71566], [10.052206, 0.0, 10.397158], [10.961245, 1.5195, 0.988143], [14.205725, 1.5195, 5.623911], [2.935541, 1.5195, 10.303663], [13.148223, 0.0, 0.879275], [1.745935, 0.0, 5.661938], [5.222292, 0.0, 10.347958], [5.609041, 1.5195, 1.185222], [9.248647, 1.5195, 5.857729], [12.723802, 1.5195, 10.553508], [8.13619, 0.0, 1.296569], [11.841996, 0.0, 5.886286], [15.299528, 0.0, 10.567891], [0.827295, 1.5195, 1.245497], [4.260405, 1.5195, 5.90171], [7.723837, 1.5195, 10.578604], [10.146357, 0.0, 3.309184], [13.636038, 0.0, 8.033932], [17.061642, 0.0, 12.707607], [2.516016, 1.5195, 3.486572], [5.975914, 1.5195, 8.160515], [9.433878, 1.5195, 12.818094], [5.001498, 0.0, 3.746211], [8.464943, 0.0, 8.4287], [11.93379, 0.0, 13.15927], [12.643033, 1.5195, 3.725425], [16.088939, 1.5195, 8.382314], [4.759946, 1.5195, 13.105097], [14.909709, 0.0, 3.683096], [3.633997, 0.0, 8.352438], [7.076495, 0.0, 13.060918], [7.315703, 1.5195, 3.680674], [10.820644, 1.5195, 8.299933], [14.292998, 1.5195, 13.027407], [10.889488, 0.0, 28.144431], [8.498884, 0.0, 4.665513], [11.970518, 0.0, 9.362171], [18.504224, 1.5195, 28.079099], [1.111568, 1.5195, 4.663268], [4.587427, 1.5195, 9.358046], [13.285789, 0.0, 4.684453], [1.995764, 0.0, 9.336031], [5.416828, 0.0, 14.036484], [5.650745, 1.5195, 4.699311], [9.126371, 1.5195, 9.348605], [12.590672, 1.5195, 14.09071], [14.724586, 0.0, 1.811292], [3.406374, 0.0, 6.479907], [6.884624, 0.0, 11.187321], [7.272185, 1.5195, 1.85153], [10.955373, 1.5195, 6.443634], [14.428171, 1.5195, 11.166421], [3.369272, 0.0, 2.879989], [6.834217, 0.0, 7.573589], [10.310312, 0.0, 12.26937], [11.069803, 1.5195, 2.83493], [14.502534, 1.5195, 7.469033], [3.191359, 1.5195, 12.158168], [13.534398, 0.0, 15.162013], [16.924163, 0.0, 19.874328], [5.607641, 0.0, 24.585594], [6.370111, 1.5195, 14.987936], [10.010428, 1.5195, 19.743109], [13.442704, 1.5195, 24.460554], [8.780786, 0.0, 15.001785], [12.321274, 0.0, 19.646322], [15.742368, 0.0, 24.357645], [16.270579, 1.5195, 15.223971], [4.812493, 1.5195, 19.958781], [8.231123, 1.5195, 24.658077], [3.968052, 0.0, 15.335026], [7.176194, 0.0, 20.148749], [10.606006, 0.0, 24.850761], [11.150982, 1.5195, 15.286599], [14.612504, 1.5195, 20.023766], [18.038923, 1.5195, 24.738732], [5.712564, 0.0, 17.46373], [9.113578, 0.0, 22.128886], [12.574718, 0.0, 26.840793], [13.043033, 1.5195, 17.46386], [16.474063, 1.5195, 22.186615], [19.905177, 1.5195, 26.906303], [15.334271, 0.0, 17.843041], [18.759891, 0.0, 22.564369], [7.446533, 0.0, 27.232358], [8.178223, 1.5195, 17.506653], [11.629112, 1.5195, 22.253584], [15.109206, 1.5195, 26.95146], [10.728921, 0.0, 17.617494], [14.164088, 0.0, 22.344071], [17.609164, 0.0, 27.034874], [17.697744, 1.5195, 17.655889], [6.339614, 1.5195, 22.436641], [9.758847, 1.5195, 27.101623], [15.440624, 0.0, 14.08415], [4.044348, 0.0, 18.779317], [7.468296, 0.0, 23.478947], [8.080076, 1.5195, 14.064921], [11.671269, 1.5195, 18.686839], [15.093468, 1.5195, 23.392946], [8.840609, 0.0, 18.739756], [12.288114, 0.0, 23.483856], [9.811468, 0.0, 0.004755], [15.989468, 1.5195, 18.767198], [19.410572, 1.5195, 23.509673], [2.147748, 1.5195, -0.02859], [10.390818, 0.0, 15.822449], [13.866175, 0.0, 20.546439], [17.285636, 0.0, 25.240821], [17.881705, 1.5195, 15.860123], [6.387062, 1.5195, 20.661953], [9.809725, 1.5195, 25.333971], [13.784299, 0.0, 16.962746], [17.211845, 0.0, 21.674587], [5.893995, 0.0, 26.371204], [6.507499, 1.5195, 16.824864], [9.974499, 1.5195, 21.577743], [13.449207, 1.5195, 26.292528]]}}, "run_times": ["r²SCAN relaxation of a strained layer in the DFT code (20 atoms): 77 s on 16 vCPUs (AMD EPYC).", "r²SCAN bands and permittivity of a strained layer in the DFT code (20 atoms): 299 s on 16 vCPUs (AMD EPYC).", "r²SCAN, HSE06, dielectric-dependent hybrid and spin–orbit levels of a strained layer in the DFT code (20 atoms): 43 s on 16 vCPUs (AMD EPYC).", "r²SCAN relaxation of a strained layer in the DFT code (20 atoms): 32 s on 16 vCPUs (AMD EPYC).", "r²SCAN bands and permittivity of a strained layer in the DFT code (20 atoms): 71 s on 16 vCPUs (Intel Xeon).", "r²SCAN, HSE06, dielectric-dependent hybrid and spin–orbit levels of a strained layer in the DFT code (20 atoms): 43 s on 16 vCPUs (AMD EPYC).", "r²SCAN relaxation of the superlattice (120 atoms): 86 s on 16 vCPUs (AMD EPYC)."]}